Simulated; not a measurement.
{"formula": "Rb2K3US6", "space_group": "C2/m", "property": "orbital make-up of the electronic states", "method": {"name": "r²SCAN+rVV10, with Löwdin's projections of the states", "program": "our DFT code", "known_error": "In our tests on 61 crystals, our DFT code and VASP agreed within 0.05 eV on a centre and 1 point on a share nine times in ten, but another choice of orbitals often changes a share by 10 to 60% of itself, and typically moves a centre by 0.1 eV, or by 0.3 for an early metal's d and 0.7 for a metal's p."}, "notes": ["Our DFT code projects the states on free atoms' orbitals, made orthogonal by Löwdin's method, and our own script averages over energy, so counts and shares are approximate.", "A shell's centre is the mean energy of the middle 80% of its filled states, over all its element's atoms, and its marks are the means around their 10% and 90% points. Its count includes its share of the bonds, so a formally empty shell has one too.", "In reality the 5f states of U are much changed by spin–orbit coupling and by correlation, which are left out, so their figures are only a rough guide.", "Densities of states are of both spins, and are converged to about 5%, except beside narrow peaks and in dips. Those at the Fermi level are averaged over about 0.1 eV, so beside a steep edge they take in its tail.", "The empty d shells of Rb and K aren't projected on, though those of Ca, Sr and Ba are. So the other atoms' figures take in part of that weight, and can read up to about a fifth higher than they would beside one of those three.", "The rest of the states lies in shells that aren't named, such as most elements' outer s, or in no orbital, as between the atoms. Most metals' empty p shells aren't projected on, so their neighbours' counts and shares take in part of that weight.", "The d shell of U is wide enough to take in part of the neighbours' states, so its weight in the filled states and at the Fermi level can be too high.", "These states are calculated without spin–orbit coupling, which would split Rb 4p.", "The remaining notes are on the crystal's structure and ground state.", "r²SCAN+rVV10 can give a metal moments that are too large, or that the real one lacks, and can choose the wrong order."], "values": {"filled_shells": {"Rb 4p": {"electrons_per_atom": 6.0, "centre_eV": -9.81, "lower_mark_eV": -10.5, "upper_mark_eV": -9.6}, "K 3p": {"electrons_per_atom": 6.0, "centre_eV": -12.97, "lower_mark_eV": -13.1, "upper_mark_eV": -12.8}, "U 6d": {"electrons_per_atom": 2.9, "centre_eV": null, "lower_mark_eV": null, "upper_mark_eV": -1.9}, "U 5f": {"electrons_per_atom": 2.8, "centre_eV": -0.92, "lower_mark_eV": -1.4, "upper_mark_eV": -0.7}, "S 3p": {"electrons_per_atom": 4.7, "centre_eV": -1.25, "lower_mark_eV": -2.3, "upper_mark_eV": -0.3}}, "states_at_the_fermi_level_per_eV_per_atom": 0.64, "mean_states_per_eV_per_atom_in_ranges_from_the_fermi_level": {"−1.5 to 0 eV": 1.26, "−0.3 to 0 eV": 0.88, "0 to 0.3 eV": 0.28, "0 to 1.5 eV": 0.17}, "shares_at_the_fermi_level_percent": {"S 3p": 97, "the rest": 3}, "states_at_the_fermi_level_per_eV_per_atom_of_its_element": {"U 6d": 0.006, "U 5f": 0.022, "S 3p": 1.24}}, "structure": {"cell": {"a": 7.916, "b": 13.445, "c": 7.36, "beta": 111.62}, "sites": [["Rb", "4g", 0, 0.1642, 0], ["K", "2c", 0, 0, 0.5], ["K", "4h", 0, 0.3191, 0.5], ["U", "2b", 0, 0.5, 0], ["S", "4i", 0.3148, 0, 0.2194], ["S", "8j", 0.2071, 0.3645, 0.2177]], "relaxed_in": "r²SCAN+rVV10", "starting_structure": "a calculated one from the Alexandria database"}, "ground_state": {"method": "r²SCAN+rVV10", "program": "our DFT code", "energy_above_hull_meV_per_atom": 87, "magnetic_order": "ferromagnetic"}, "notes_on_the_results": {"notes": ["Part of U 6d lies far down, among the s bands, which pull its lower mark down to −11.3 eV, and can pull its centre too, which comes out at −3.91 eV, so neither is given as a value.", "Energies are from the Fermi level, and states are counted down to −12 eV, or −17 for Rb 4p, K 3p, U 6d and S 3p. A shell may have gaps between its marks, so its centre is a mean and needn't be a level. Weight in a distant band can pull a mark far out, and the centre too.", "Within 1.5 eV of the Fermi level the density of states, per eV and atom and averaged over about 0.1 eV, is highest (2.97) at −0.85 eV. It stays above half of that from −1.18 to −0.68 eV. Unaveraged, it is under 0.002, as in a gap or a very light band, from about +0.23 to +1.28 eV.", "The remaining notes are on the crystal's structure and ground state.", "The ground state's Fermi level lies about 0.2 eV below a gap of about 1.1 eV, with 1 hole between them for every 12 atoms."]}, "run_times": {"this_property": ["Our DFT code, r²SCAN+rVV10 single point with density of states (12 atoms, 180 k-points, 10×10×10 k-mesh for the density of states, spin-polarised): 2.8 min on 16 vCPUs (Intel Xeon)."]}}